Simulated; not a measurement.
{"formula": "C14H8N2O2", "space_group": "P2_1/c", "property": "Bader charges", "method": {"name": "r²SCAN+rVV10, with Bader's analysis of the density", "program": "our DFT code", "known_error": "In our tests on over 100 crystals, our DFT code's and VASP's mean charges of an element differed by 0.01 e in the median, and by about 0.3 e at most, in perchlorates, where our DFT code's match a calculation with all the electrons."}, "notes": ["Sites are numbered by element in the order of the structure's list, and are given only where an element's atoms differ by 0.05 e or more.", "A Bader charge is not an oxidation state: in a salt it's usually smaller, and in an alloy it also counts how the atoms share the space.", "Our own script averages the atoms' charges, and gives any maximum of the density on a bond between two like atoms of a non-metal or metalloid to those atoms.", "The remaining notes are on the crystal's structure and ground state.", "In a crystal of molecules, the gap in r²SCAN+rVV10 was typically 35 to 45% narrower than by G₀W₀ in our tests."], "values": {"mean_charges_e": {"C": 0.29, "H": 0.08, "O": -1.13, "N": -1.22}, "charges_of_unlike_sites_e": {"C1": -0.03, "C2": -0.03, "C3": 1.24, "C4": 0.03, "C5": -0.02, "C6": 0.41, "C7": 0.44, "H1": 0.13, "H2": 0.05, "H3": 0.05, "H4": 0.07}, "mean_basin_volumes_Å3": {"C": 9.8, "H": 6.5, "O": 14.5, "N": 16.5}}, "structure": {"cell": {"a": 4.572, "b": 16.033, "c": 8.037, "beta": 120.59}, "sites": [["C", "4e", 0.0284, 0.1971, 0.2993], ["C", "4e", 0.0838, 0.1584, 0.4696], ["C", "4e", 0.1461, 0.0267, 0.0459], ["C", "4e", 0.1347, 0.5978, 0.0315], ["C", "4e", 0.2443, 0.676, 0.3804], ["C", "4e", 0.4047, 0.578, 0.212], ["C", "4e", 0.465, 0.6149, 0.3845], ["H", "4e", 0.0938, 0.5689, 0.8997], ["H", "4e", 0.2037, 0.2447, 0.3086], ["H", "4e", 0.3054, 0.1758, 0.606], ["H", "4e", 0.2796, 0.705, 0.511], ["O", "4e", 0.3434, 0.0208, 0.242], ["N", "4e", 0.245, 0.0802, 0.9632]], "relaxed_in": "r²SCAN+rVV10", "starting_structure": "a measured one from the Crystallography Open Database"}, "ground_state": {"method": "r²SCAN+rVV10", "program": "our DFT code", "energy_above_hull_meV_per_atom": 266, "magnetic_order": "none"}, "run_times": {"this_property": ["Our DFT code, r²SCAN+rVV10 single point with Bader charges (52 atoms, 80 k-points): 40 s on 16 vCPUs (Intel Xeon)."]}}